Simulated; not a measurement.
{"formula": "GdTaO4", "space_group": "C2/c", "property": "pair of antisites", "of": {"defect": "Gd and Ta on each other's sites", "charge": 0}, "method": {"name": "r²SCAN supercell, relaxed in a fixed cell", "program": "dft", "known_error": "It wasn't checked against measurement; in seven tests a larger cell changed it by up to 0.34 eV, and may change it by more where the two atoms aren't neighbours or leave their sites."}, "notes": ["Two nearby atoms of unlike elements, from among Gd and Ta, were exchanged in an antiferromagnetic supercell of 72 atoms that repeats every 10.2 Å, and all atoms were relaxed in the fixed cell.", "Only the neutral defect was calculated, though in a crystal with a gap a charged one may cost less.", "The values leave out spin–orbit coupling.", "The remaining notes are on the crystal's structure and ground state.", "In a wide-gap oxide of Ti, V, Nb, Ta, Mo or W, the gap in r²SCAN is typically 0 to 15% below the measured edge of absorption, by our tests.", "r²SCAN can choose the wrong magnetic order, or give one to a crystal that really has none."], "structure": {"cell": {"a": 7.052, "b": 11.092, "c": 5.087, "beta": 130.34}, "sites": [["Gd", "4e", 0, 0.1317, 0.25], ["Ta", "4e", 0, 0.6006, 0.25], ["O", "8f", 0.1547, 0.2917, 0.6607], ["O", "8f", 0.2394, 0.4685, 0.2075]], "relaxed_in": "r²SCAN", "starting_structure": "a calculated one from the Materials Project"}, "values": {"energy_to_exchange_two_nearby_atoms_eV": 2.78}, "ground_state": {"method": "r²SCAN", "program": "dft", "energy_above_hull_meV_per_atom": 0, "magnetic_order": "antiferromagnetic"}, "notes_on_the_results": {"notes": ["The cheapest pair is Gd–Ta (3.54 Å), whose exchange takes 2.78 eV.", "The mean distance to the atoms that were nearest to each site goes from 2.40 to 2.18 Å with Ta on Gd's site and from 1.90 to 2.21 Å with Gd on Ta's site. The distances that shorten by 0.4 Å or more, to under 3.6 Å, are 1 O–Ta from 2.33 to 1.87 Å, 1 O–O from 2.86 to 2.45 Å, 1 O–O from 3.36 to 2.82 Å, 2 O–O from 3.83 to 3.27 Å and 1 O–O from 3.67 to 3.26 Å.", "The exchanged atoms' moments: Gd +6.8 μB, against +6.9 on its own site. Each is counted in a sphere whose size follows the atom's shortest bond, so part of a change can come from that. The crystal's gap in r²SCAN is 4.59 eV, and the swap leaves 2.0 empty states in it, about 4.1 eV above the valence band. Further empty levels lie down to about 0.1 eV under the conduction band, and its filled levels lie up to about 0.3 eV above the valence band.", "A learned potential (PET-OMat) gave DFT its first guesses, and found no other low minimum by pushing the atoms around this pair, leaving aside any in which it goes back. Also relaxed: Gd–Ta (3.91 Å), 0.06 eV higher; Gd–Ta (3.90 Å), 0.33 eV higher; Gd–Ta (3.73 Å), 0.63 eV higher."]}, "run_times": {"this_property": ["The learned potential PET-OMat, relaxations of a supercell with an antisite pair (72 atoms, 4 defect positions): 93 s on 16 vCPUs (AMD EPYC).", "r²SCAN relaxation in a fixed cell, 5 runs (72 atoms, 9 k-points, spin-polarised): from 11 min (11 steps) to 14 min (7 steps) on 16 vCPUs, summing to 61 min.", "r²SCAN single point, 16 runs (spin-polarised): from 31 s (12 atoms, 144 k-points) to 39 min (72 atoms, 9 k-points) on 16 vCPUs, summing to 89 min.", "r²SCAN single point (12 atoms, 54 k-points, spin-polarised): 18 s on 4 vCPUs (AMD EPYC).", "Together these used 40 vCPU-hours.", "Its runs, timed or not, include those on the perfect crystal."]}}